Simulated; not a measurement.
{"formula": "K2TeCl6", "space_group": "P2_1/c", "property": "Bader charges", "method": {"name": "r²SCAN+rVV10, with Bader's analysis of the density", "program": "our DFT code", "known_error": "In our tests on over 100 crystals, our DFT code's and VASP's mean charges of an element differed by 0.01 e in the median, and by about 0.3 e at most, in perchlorates, where our DFT code's match a calculation with all the electrons."}, "notes": ["A Bader charge is not an oxidation state: in a salt it's usually smaller, and in an alloy it also counts how the atoms share the space.", "Our own script averages the atoms' charges, and gives any maximum of the density on a bond between two like atoms of a non-metal or metalloid to those atoms.", "The values leave out spin–orbit coupling.", "The remaining notes are on the crystal's structure and ground state.", "The gap of a halide in r²SCAN+rVV10 is typically 25 to 35% too narrow, by our tests.", "With spin–orbit coupling a gap in r²SCAN+rVV10 is usually too narrow, so it needn't be nearer the real one than the gap without."], "values": {"mean_charges_e": {"K": 0.88, "Te": 1.82, "Cl": -0.6}, "mean_basin_volumes_Å3": {"K": 21.4, "Te": 16.9, "Cl": 32.6}}, "structure": {"cell": {"a": 6.997, "b": 7.328, "c": 12.099, "beta": 124.46}, "sites": [["K", "4e", 0.2713, 0.0683, 0.7505], ["Te", "2a", 0, 0, 0], ["Cl", "4e", 0.1769, 0.0079, 0.2507], ["Cl", "4e", 0.229, 0.7095, 0.0335], ["Cl", "4e", 0.3353, 0.1957, 0.0387]], "relaxed_in": "r²SCAN+rVV10", "starting_structure": "a calculated one from the Materials Cloud three-dimensional crystals database, as copied in the data set Massive Atomic Diversity"}, "ground_state": {"method": "r²SCAN+rVV10", "program": "our DFT code", "energy_above_hull_meV_per_atom": 0, "magnetic_order": "none"}, "run_times": {"this_property": ["Our DFT code, r²SCAN+rVV10 single point with Bader charges (18 atoms, 72 k-points): 16 s on 16 vCPUs (AMD EPYC)."]}}